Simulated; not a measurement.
{"formula": "PuCo2Si2", "space_group": "I4/mmm", "property": "altermagnetism and spin splitting", "method": {"name": "r²SCAN", "program": "dft", "known_error": "Its classing of a given order agreed with a second analysis for all 137 antiferromagnets in our tests, so it is as sure as the calculated order and structure."}, "notes": ["These values belong to the calculated collinear order, which may well not be the real one, and another order would have others.", "The values leave out spin–orbit coupling.", "The remaining notes are on the crystal's structure and ground state.", "A partly filled 5f shell has several states in r²SCAN, and a calculation can end in one that is up to 0.1 eV per atom above the lowest, with another gap and another ranking of the magnetic orders. In our tests, r²SCAN's volumes for metals with moments on plutonium ran from 6% too small to 10% too large.", "The moments on plutonium are the spins alone, without the orbital moment, which opposes the spin and is usually as large or larger. The real moments on plutonium, and their order, may be quite different, and in many such metals they vanish. With five 5f electrons plutonium's real moment is about 1 μB at most, and with six it is zero, so a larger spin here doesn't mean a larger real moment.", "DFT can miss strong correlation in the 5f bands of plutonium, so the real states at the Fermi level may be quite different.", "r²SCAN can give a metal moments that are too large, or that the real one lacks, and can choose the wrong order."], "caution": "The crystal's structure or ground state is in some doubt; see the notes after the results.", "values": {"is_altermagnet": false, "largest_spin_moment_within_a_sphere_μB": 4.7}, "structure": {"cell": {"a": 3.834, "c": 9.977}, "sites": [["Pu", "2a", 0, 0, 0], ["Co", "4d", 0, 0.5, 0.25], ["Si", "4e", 0, 0, 0.3688]], "relaxed_in": "r²SCAN", "starting_structure": "a calculated one from the Materials Project"}, "ground_state": {"method": "r²SCAN", "program": "dft", "energy_above_hull_meV_per_atom": 0, "magnetic_order": "antiferromagnetic"}, "notes_on_the_results": {"notes": ["In the calculated order, spins are parallel out to 5.42 Å, and opposed in all of the Pu–Pu pairs at 5.68 Å and in none at 7.67 Å. The real crystal's pattern can be another.", "It isn't an altermagnet, since a translation takes one spin's atoms to the other's, which makes the two spins' bands the same at every k-point. None of the orders that were searched is one.", "The remaining notes are on the crystal's structure and ground state.", "Learned potentials relaxed some other structures of this formula and put them higher, and DFT didn't calculate them, so one may still be lower."]}}